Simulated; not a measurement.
{"material": "LaRhAs", "space_group": "I4_1md (109)", "method": "Plane-wave PAW DFT in our DFT code, on a perfect, fully ordered crystal, which may really be disordered, or stable only at another pressure or temperature. The main method, r²SCAN, relaxed it at 0 K within its space group, and searched its primitive cell for a lower electronic or magnetic state. Its Fermi surface is in r²SCAN, PBEsol, LAK (the meta-GGA of Lebeda, Aschebrock and Kümmel), HSE06 and r²SCAN with spin–orbit coupling, all from that structure and any moments, with no further search. Spin–orbit coupling is left out unless it's named. The interpolated bands were cut into sheets at a row of energies, for a thermal mean at 295 K, and Chambers's formula was summed over the electrons' semiclassical orbits on them, without magnetic breakdown. Except in any section on phonons, the scattering isn't calculated. Every state is assumed to have either the same mean free path λ or the same relaxation time, whose size then cancels from the weak-field Hall coefficient.", "definitions": "The Hall tensor R is that of E = (R B) × J, and is negative for electrons. Its mean is a third of its trace. The Hall density is 1/|eR|, from that mean, and counts the carriers only for a single round pocket. ρλ is the resistivity times an equal path, and its mean is that of the mean conductivity. The Hall mobility is the size of the mean R over the mean resistivity, so in an anisotropic metal it mixes directions. It's left out where the anisotropy is extreme, or puts it above the mobility for every choice of axes. The ballistic conductance is per area of the named plane. x lies along a, y in the plane of a and b, and z at right angles to both.", "tests": "Our tests, as shares of a Hall tensor's largest component (or of 0.5e-10 m³/C, if that is more), for assumed scattering: in the main method, finer meshes and sheets moved about 4,000 metals' tensors at 0 K by a median 0.3%, about one in 100 by over 10%, and the worst by 56%. Our own sum over the triangles stands in for the orbits where the usual sheets failed, where ρλ differs over tenfold between directions, or where the tensors at 0 and 295 K lie very far apart. In PBEsol, VASP with BoltzTraP2 repeated 131 cells of up to 8 atoms within a median 2.5% for equal paths and 5% for equal times, though a tenth were over about 20% off, and the worst 73%. The finer settings moved the mean transverse magnetoresistance at 100 T nm by a median 0.3% of itself and up to 20%, where it's over 0.001%. HSE06's k-mesh is twice as coarse as the others', and neither it nor the phonons' meshes were tested.", "lab_check": "Our Hall coefficients missed their lab check, which was fixed beforehand for equal paths. In 15 nonmagnetic compounds at room temperature, two of them silicides and none an aluminide, the main method's differed from the measured ones by a median 59%, with one sign wrong, and 5 of 14 elements' signs were wrong too. For equal times the compounds' differed by 57%, with no sign wrong. With the phonons' own scattering they differed by 39%, with no sign wrong, in the 14 that gave a value. Most of the measurements are of films or were read off figures, and three doubtful ones were left out. Other studies of three of our worst misses, which we looked for only afterwards, differ from those used by up to tenfold and lie nearer to ours, so these figures may overstate our errors up to twofold.", "doubts": ["Some of these results are doubtful; see the notes after them."], "with_the_phonons'_scattering": "Its phonons weren't calculated, so its stability is unchecked too.", "Hall_coefficient_at_295_K_for_assumed_scattering_1e-10_m3_C": {"r²SCAN": {"equal_mean_free_paths": {"field along a": 4.38, "field along c": 0.334, "mean": 3.03}, "equal_relaxation_times": {"field along a": 3.72, "field along c": -0.837, "mean": 2.2}}, "PBEsol": {"equal_mean_free_paths": {"field along a": 4.04, "field along c": 0.291, "mean": 2.79}, "equal_relaxation_times": {"field along a": 3.49, "field along c": -1.03, "mean": 1.98}}, "LAK": {"equal_mean_free_paths": {"field along a": 4.56, "field along c": 0.332, "mean": 3.15}, "equal_relaxation_times": {"field along a": 3.56, "field along c": -0.828, "mean": 2.1}}, "HSE06": {"equal_mean_free_paths": {"field along a": 4.61, "field along c": 0.386, "mean": 3.2}, "equal_relaxation_times": {"field along a": 3.58, "field along c": -0.684, "mean": 2.16}}, "r²SCAN with spin–orbit coupling": {"equal_mean_free_paths": {"field along a": 4.41, "field along c": 0.305, "mean": 3.04}, "equal_relaxation_times": {"field along a": 3.62, "field along c": -0.812, "mean": 2.14}}}, "its_mean_for_equal_paths": {"sign": "All 5 methods with a value have it positive, though they share that assumption.", "range_across_methods_1e-10_m3_C": 0.41, "as_percent_of_their_mean_size": 13.0}, "from_that_mean": {"r²SCAN": {"sign": "as of holes", "Hall_density_1e22_per_cm3": 2.06, "Hall_density_per_atom": 0.454, "Hall_mobility_for_each_nm_of_path_cm2_V_s": 1.39}, "PBEsol": {"sign": "as of holes", "Hall_density_1e22_per_cm3": 2.23, "Hall_density_per_atom": 0.493, "Hall_mobility_for_each_nm_of_path_cm2_V_s": 1.28}, "LAK": {"sign": "as of holes", "Hall_density_1e22_per_cm3": 1.98, "Hall_density_per_atom": 0.436, "Hall_mobility_for_each_nm_of_path_cm2_V_s": 1.44}, "HSE06": {"sign": "as of holes", "Hall_density_1e22_per_cm3": 1.95, "Hall_density_per_atom": 0.43, "Hall_mobility_for_each_nm_of_path_cm2_V_s": 1.46}, "r²SCAN with spin–orbit coupling": {"sign": "as of holes", "Hall_density_1e22_per_cm3": 2.05, "Hall_density_per_atom": 0.452, "Hall_mobility_for_each_nm_of_path_cm2_V_s": 1.39}}, "by_band_in_r²SCAN_for_equal_paths": {"about": "The bands near the Fermi level, upwards in energy, but for those with next to no part. Two that a screw axis sticks together on a face of the zone count as one.", "bands": [{"percent_of_the_conductivity": 10.6, "part_of_the_mean_Hall_coefficient_1e-10_m3_C": 1.9}, {"percent_of_the_conductivity": 50.3, "part_of_the_mean_Hall_coefficient_1e-10_m3_C": 2.45}, {"percent_of_the_conductivity": 39.0, "part_of_the_mean_Hall_coefficient_1e-10_m3_C": -1.31}]}, "magnetoresistance": {"about": "The rise of the resistivity in a field, in % and to no finer than 0.001, for equal paths. It depends only on the field times the path. A mean is over fields and currents along x, y and z. These values have no lab check.", "transverse_mean": {"r²SCAN": {"100 T nm": 1.4, "1000 T nm": 42.0}, "PBEsol": {"100 T nm": 1.5, "1000 T nm": 44.0}, "LAK": {"100 T nm": 1.4, "1000 T nm": 40.0}, "HSE06": {"100 T nm": 1.3, "1000 T nm": 38.0}, "r²SCAN with spin–orbit coupling": {"100 T nm": 1.6, "1000 T nm": 43.0}}, "longitudinal_mean": {"r²SCAN": {"100 T nm": 0.41, "1000 T nm": 11.0}, "PBEsol": {"100 T nm": 0.42, "1000 T nm": 11.0}, "LAK": {"100 T nm": 0.39, "1000 T nm": 10.0}, "HSE06": {"100 T nm": 0.36, "1000 T nm": 9.3}, "r²SCAN with spin–orbit coupling": {"100 T nm": 0.41, "1000 T nm": 10.0}}, "in_r²SCAN_at_100_T_nm": {"field along x": {"current along x": 0.28, "current along y": 0.67, "current along z": 2.7}, "field along y": {"current along x": 0.67, "current along y": 0.28, "current along z": 2.7}, "field along z": {"current along x": 0.88, "current along y": 0.88, "current along z": 0.67}}}, "Fermi_surface": {"r²SCAN": {"rho_lambda_1e-16_ohm_m2": {"along a": 18.9, "along c": 32.0, "mean": 21.9}, "mean_speed_1e5_m_s": 4.17, "ballistic_conductance_1e15_S_m2": {"(001)": 0.252, "(100)": 0.334, "(110)": 0.395, "(101)": 0.339, "(111)": 0.393}}, "PBEsol": {"rho_lambda_1e-16_ohm_m2": {"along a": 19.1, "along c": 30.2, "mean": 21.8}, "mean_speed_1e5_m_s": 3.87, "ballistic_conductance_1e15_S_m2": {"(001)": 0.263, "(100)": 0.334, "(110)": 0.394, "(101)": 0.34, "(111)": 0.391}}, "LAK": {"rho_lambda_1e-16_ohm_m2": {"along a": 18.9, "along c": 32.7, "mean": 22.0}, "mean_speed_1e5_m_s": 4.31, "ballistic_conductance_1e15_S_m2": {"(001)": 0.246, "(100)": 0.33, "(110)": 0.394, "(101)": 0.336, "(111)": 0.393}}, "HSE06": {"rho_lambda_1e-16_ohm_m2": {"along a": 18.6, "along c": 34.1, "mean": 22.0}, "mean_speed_1e5_m_s": 5.23, "ballistic_conductance_1e15_S_m2": {"(001)": 0.234, "(100)": 0.329, "(110)": 0.396, "(101)": 0.335, "(111)": 0.395}}, "r²SCAN with spin–orbit coupling": {"rho_lambda_1e-16_ohm_m2": {"along a": 19.0, "along c": 31.4, "mean": 21.9}, "mean_speed_1e5_m_s": 4.13, "ballistic_conductance_1e15_S_m2": {"(001)": 0.254, "(100)": 0.334, "(110)": 0.39, "(101)": 0.34, "(111)": 0.389}}}, "at_0_K": {"Hall_coefficient_1e-10_m3_C": {"r²SCAN": {"equal_mean_free_paths": {"field along a": 4.25, "field along c": 0.385, "mean": 2.96}, "equal_relaxation_times": {"field along a": 3.69, "field along c": -0.82, "mean": 2.19}}}, "largest_change_of_a_component_with_finer_meshes_and_sheets_in_r²SCAN": {"equal_mean_free_paths": {"1e-10_m3_C": 0.015, "percent_of_the_largest_component": 0.4}, "equal_relaxation_times": {"1e-10_m3_C": 0.011, "percent_of_the_largest_component": 0.3}}}, "copper_calculated_likewise": {"Hall_coefficient_at_295_K_1e-10_m3_C": {"with_the_phonons'_scattering": {"r²SCAN": -0.399, "PBEsol": -0.389, "RPBE": -0.477}, "equal_mean_free_paths": {"r²SCAN": -0.357, "PBEsol": -0.358, "LAK": -0.35, "HSE06": -0.375}, "equal_relaxation_times": {"r²SCAN": -0.452, "PBEsol": -0.453, "LAK": -0.444, "HSE06": -0.472}}, "transverse_magnetoresistance_at_100_T_nm_percent": {"r²SCAN": 0.027, "PBEsol": 0.027, "LAK": 0.027, "HSE06": 0.028}}, "structure_in_r²SCAN": {"conventional_cell": {"lengths_A": [4.2033, 4.2033, 14.9675], "angles_deg": [90.0, 90.0, 90.0]}, "primitive_vectors_A": [[-2.1017, 2.1017, 7.4838], [2.1017, -2.1017, 7.4838], [2.1017, 2.1017, -7.4838]], "fractional_sites": [["La", 0.9998, 0.9998, 0.0], ["La", 0.7498, 0.2498, 0.5], ["Rh", 0.4153, 0.4153, 0.0], ["Rh", 0.1653, 0.6653, 0.5], ["As", 0.5804, 0.5804, 0.0], ["As", 0.3304, 0.8304, 0.5]]}, "notes_on_the_results": {"doubts": ["In HSE06 the program warned of a possible lower state, with a gap or unpaired spins, though true metals can get that warning too. None was searched for.", "For a field along at least one axis, the Hall coefficient's sign depends on the scattering."]}, "run_times": ["relaxation of the crystal in our DFT code, with no result as it ran out of memory: 777 s on 32 vCPUs (AMD EPYC 9755).", "r²SCAN relaxation of the crystal, with a search for lower electronic states, in our DFT code (6 atoms): 1,009 s on 60 vCPUs (AMD EPYC).", "r²SCAN Fermi sheets at 295 K, with their orbits in a magnetic field, in our DFT code (6 atoms): 74 s on 16 vCPUs (AMD EPYC).", "r²SCAN Fermi sheets at 0 K, with their orbits in a magnetic field, in our DFT code, 2 runs (6 atoms): 100 to 152 s each on 16 vCPUs (Intel Xeon).", "PBEsol Fermi sheets at 295 K, with their orbits in a magnetic field, in our DFT code (6 atoms): 136 s on 16 vCPUs (Intel Xeon).", "LAK Fermi sheets at 295 K, with their orbits in a magnetic field, in our DFT code (6 atoms): 141 s on 16 vCPUs (Intel Xeon).", "HSE06 Fermi sheets at 295 K, with their orbits in a magnetic field, in our DFT code (6 atoms): 564 s on 16 vCPUs (Intel Xeon).", "r²SCAN with spin–orbit coupling Fermi sheets at 295 K, with their orbits in a magnetic field, in our DFT code (6 atoms): 228 s on 16 vCPUs (AMD EPYC)."]}